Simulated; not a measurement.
{"material": "amorphous SiO₂/largely crystalline HfO₂ with an oxide layer of Po", "family": "dipole layers between amorphous silica and largely crystalline hafnia", "design": {"dopant": "Po", "codopant": null, "share": 50}, "added_cations_1e14_per_cm2": {"Po": 7.26}, "method": "Learned potentials made this structure. NEP89 quenched the two films, and PET-MAD relaxed them, and then, with every mass set to 25 u, melted the middle of the stack at 5000 K, held it at 3200 K for 4.5 ps, cooled it to 1400 K in 9 ps and then to 100 K, and relaxed it. r²SCAN at 500 eV (PAW, Γ point, dipole correction) then relaxed it for up to 12 steps, towards 0.12 eV/Å. Atoms tagged 0 stayed where the potentials put them, and those tagged 2 moved as one body. The undoped stacks' and crystalline oxides' values were calculated beforehand in the DFT code, with the same PAW files. A threshold shift is the vacuum step of a blank, which is the same stack with a layer of HfO₂, less this stack's.", "check_against_measurements": "This method missed its check: for six elements, differences between mean shifts were 0.32 V off, where 0.25 was allowed and predicting no change gives 0.44. That supports a large change's direction, and not its size. The other quantities are unchecked. No measured shift was compared for Po.", "limits": "There is no silicon channel, gate metal or fixed charge, and the layer was put at the interface by hand. The potentials have no explicit long-range electrostatics. PET-MAD's energies favour large dipoles more than r²SCAN's do, so it probably exaggerates differences between layers. The slab's free faces can set its gap. The melt's height is fixed by an assumed volume for each oxide, which the added thickness mostly repeats.", "note": "This is one small glass. Its step scatters from glass to glass by 0.6 to 1.2 V, depending on the layer, so only the mean of many is a prediction. A state's shares are as the DFT code divides it among the atoms, and another division would give other shares.", "zero_of_the_shifts": "The blank only adds HfO₂ to HfO₂, which should shift nothing, yet its vacuum step lies 0.26 ± 0.05 V from that of the stack with no layer, for an unknown cause. So the zero of these shifts is unsure by about that much, and those from the blank were mostly more negative than the measured ones.", "threshold_shift_of_all_cells_V": {"mean": -0.785, "standard_error": 0.059, "cells": 126, "mean_from_the_stack_with_no_layer": -0.517}, "r2SCAN": {"vacuum_step_hafnia_less_silica_eV": -0.641, "slab_gap_eV": 1.73, "highest_filled_state_shares": {"Si": 0.0, "O": 0.31, "Hf": 0.01, "Po": 0.68}, "lowest_empty_state_shares": {"Si": 0.01, "O": 0.48, "Hf": 0.02, "Po": 0.49}, "threshold_shift_V": -0.96, "largest_force_left_eV_per_angstrom": 1.677, "dopants": {"Po": {"effective_coordination_number": 3.7, "oxygen_bond_angstrom": 2.094, "share_of_its_oxygens_on_Si": 0.23, "share_of_its_oxygens_on_Hf": 0.54}}, "Si_O_Si_bridges": 45, "oxygens_on_one_Si": 6, "O_O_bonds": 1}, "structure_from_the_learned_potentials": {"cell_angstrom": [10.5, 10.5, 30.0], "elements": "Si Si Si Si O Si O O O O O O O O Si O Si O O O O Si Si O Si O Si Si O Si O Si O O Si O O Si Si O Si O O O Si O Si O O O O O O O O Si O O O Si O O O O O O Si O O O Si O O O O Hf Hf Hf O O Hf O Hf O Hf O O Hf O O Hf Hf O O Hf Hf O O Hf Hf O O O O Hf O O Hf O Hf O O Hf O O O O O O O Hf O O O O Hf Hf O O O O O Hf Hf O O O O O O O O Hf Hf Po O Po O Po O O O O O O O O Po Po O Po O O Po O Po O O", "tags": "101101010100101010011001100100000010100100011100110111110010110101011110122222222111122111122121111111221112212121212212111211212211122212122222111111111111111111111111", "positions_angstrom": [[4.816, 2.044, 14.108], [0.029, 0.477, 6.415], [4.266, 1.217, 11.166], [1.408, 1.112, 10.087], [0.359, 4.674, 5.776], [9.346, 2.533, 11.158], [9.82, 3.483, 7.798], [8.749, 1.198, 11.876], [0.684, 6.24, 7.985], [6.792, 9.893, 12.066], [0.181, 1.954, 5.763], [3.672, 9.9, 8.067], [0.22, 7.503, 10.143], [10.15, 7.222, 5.787], [4.479, 3.851, 9.709], [7.643, 7.976, 5.864], [10.341, 6.129, 9.326], [6.54, 6.491, 7.663], [8.519, 3.264, 5.495], [4.772, 10.409, 10.362], [1.174, 8.366, 12.396], [5.299, 6.483, 8.674], [2.772, 0.63, 7.466], [2.618, 1.128, 11.17], [8.287, 10.148, 11.555], [7.267, 3.893, 7.717], [9.726, 9.904, 8.936], [1.889, 4.952, 11.036], [4.418, 3.445, 8.166], [9.18, 8.419, 6.291], [9.658, 9.838, 5.615], [4.358, 3.107, 6.596], [4.987, 6.878, 5.584], [2.139, 1.494, 8.694], [10.342, 4.876, 13.002], [1.559, 10.446, 6.623], [3.841, 1.264, 15.142], [0.732, 6.16, 6.355], [6.57, 6.749, 6.074], [5.122, 7.961, 9.368], [3.713, 6.039, 6.247], [9.44, 8.628, 7.91], [3.912, 6.239, 7.851], [4.983, 2.538, 10.514], [4.096, 9.227, 9.489], [2.456, 6.449, 11.108], [8.556, 4.02, 8.672], [9.779, 0.637, 7.859], [4.687, 1.256, 12.712], [4.145, 4.942, 16.956], [2.232, 6.563, 5.854], [0.338, 2.202, 10.638], [5.342, 5.26, 9.79], [2.092, 3.373, 15.885], [8.392, 3.096, 9.988], [10.216, 8.004, 13.017], [7.074, 5.351, 5.424], [8.817, 5.601, 8.995], [10.208, 4.499, 14.571], [9.993, 3.36, 6.186], [0.484, 4.929, 10.226], [9.157, 9.004, 12.327], [3.708, 4.437, 5.899], [0.552, 10.214, 9.869], [3.584, 1.677, 6.507], [1.396, 4.551, 12.564], [7.146, 3.866, 6.092], [2.995, 4.039, 10.36], [2.702, 8.785, 10.183], [8.468, 9.941, 9.953], [1.652, 7.844, 10.927], [5.812, 2.971, 5.862], [0.822, 0.104, 20.884], [0.758, 6.43, 24.523], [7.761, 6.429, 24.516], [4.261, 10.31, 23.046], [6.01, 2.475, 24.146], [7.76, 10.312, 23.047], [6.01, 3.946, 22.753], [9.512, 6.474, 22.56], [9.509, 2.475, 24.153], [4.732, 7.485, 16.015], [4.24, 9.269, 19.187], [2.546, 8.162, 18.942], [0.783, 9.3, 19.173], [6.012, 6.473, 22.56], [9.511, 3.946, 22.762], [4.124, 4.21, 18.86], [1.138, 0.97, 16.052], [4.206, 5.33, 20.785], [2.817, 1.378, 17.085], [7.761, 5.06, 23.043], [7.756, 3.623, 24.573], [0.722, 5.327, 20.928], [0.761, 5.062, 23.049], [7.903, 4.054, 19.31], [2.375, 5.339, 18.963], [4.27, 7.85, 20.737], [0.737, 4.055, 19.328], [2.535, 1.51, 20.463], [0.829, 2.646, 20.768], [5.192, 6.602, 14.956], [2.507, 1.226, 22.563], [2.509, 9.198, 22.762], [9.558, 1.478, 20.459], [4.276, 8.404, 12.974], [7.821, 2.678, 20.853], [0.758, 10.313, 23.049], [6.012, 1.223, 22.563], [5.929, 6.616, 20.405], [2.506, 6.477, 22.565], [0.872, 9.068, 17.063], [4.26, 5.061, 23.044], [9.609, 0.087, 18.976], [4.262, 6.427, 24.519], [4.222, 0.096, 20.865], [9.509, 9.197, 22.757], [4.261, 3.62, 24.571], [9.244, 2.002, 15.087], [6.011, 9.195, 22.756], [6.03, 1.494, 20.497], [7.718, 0.079, 20.79], [7.812, 5.371, 20.893], [0.76, 1.18, 24.524], [3.973, 10.031, 17.076], [9.558, 6.689, 20.44], [2.51, 2.474, 24.149], [4.562, 2.444, 17.443], [7.759, 8.871, 24.574], [0.757, 8.872, 24.574], [4.578, 3.641, 14.013], [0.737, 7.862, 20.654], [2.532, 6.754, 20.46], [2.509, 7.725, 24.15], [4.261, 8.87, 24.573], [0.76, 3.623, 24.576], [5.821, 9.539, 14.813], [7.76, 1.18, 24.522], [2.413, 0.266, 18.85], [4.259, 1.178, 24.518], [2.51, 3.947, 22.76], [9.51, 1.226, 22.566], [6.011, 7.723, 24.146], [9.509, 7.724, 24.146], [6.214, 8.267, 13.279], [7.387, 3.433, 16.674], [0.808, 2.349, 14.65], [5.866, 8.028, 18.856], [3.74, 9.149, 15.145], [5.785, 0.217, 18.863], [7.769, 7.835, 20.58], [6.751, 2.434, 18.788], [6.406, 1.916, 14.606], [6.05, 5.057, 19.022], [10.058, 8.245, 14.601], [9.594, 2.848, 18.926], [4.329, 2.638, 20.294], [7.819, 9.228, 19.062], [3.457, 5.12, 15.136], [9.574, 5.322, 18.913], [7.881, 3.451, 14.732], [2.319, 2.799, 18.639], [9.389, 3.728, 12.294], [6.296, 1.486, 17.074], [9.879, 6.402, 12.704], [0.368, 7.347, 16.291], [9.578, 7.995, 18.756], [2.105, 7.071, 15.358]]}, "structure_after_r2SCAN": {"cell_angstrom": [10.5, 10.5, 30.0], "elements": "Si Si Si Si O Si O O O O O O O O Si O Si O O O O Si Si O Si O Si Si O Si O Si O O Si O O Si Si O Si O O O Si O Si O O O O O O O O Si O O O Si O O O O O O Si O O O Si O O O O Hf Hf Hf O O Hf O Hf O Hf O O Hf O O Hf Hf O O Hf Hf O O Hf Hf O O O O Hf O O Hf O Hf O O Hf O O O O O O O Hf O O O O Hf Hf O O O O O Hf Hf O O O O O O O O Hf Hf Po O Po O Po O O O O O O O O Po Po O Po O O Po O Po O O", "tags": "101101010100101010011001100100000010100100011100110111110010110101011110122222222111122111122121111111221112212121212212111211212211122212122222111111111111111111111111", "positions_angstrom": [[4.352, 1.633, 14.316], [0.029, 0.477, 6.415], [4.222, 1.175, 11.249], [1.388, 1.106, 10.078], [0.359, 4.674, 5.776], [9.334, 2.533, 11.179], [9.82, 3.483, 7.798], [8.724, 1.191, 11.863], [0.684, 6.24, 7.985], [6.83, 9.774, 12.098], [0.181, 1.954, 5.763], [3.672, 9.9, 8.067], [0.233, 7.51, 10.122], [10.15, 7.222, 5.787], [4.468, 3.814, 9.728], [7.643, 7.976, 5.864], [10.343, 6.124, 9.328], [6.54, 6.491, 7.663], [8.519, 3.264, 5.495], [4.761, 10.41, 10.383], [1.237, 8.28, 12.404], [5.299, 6.483, 8.674], [2.772, 0.63, 7.466], [2.573, 1.099, 11.173], [8.302, 10.134, 11.587], [7.267, 3.893, 7.717], [9.726, 9.904, 8.936], [1.885, 4.939, 11.02], [4.418, 3.445, 8.166], [9.18, 8.419, 6.291], [9.658, 9.838, 5.615], [4.358, 3.107, 6.596], [4.987, 6.878, 5.584], [2.139, 1.494, 8.694], [10.302, 4.917, 12.957], [1.559, 10.446, 6.623], [3.392, 0.608, 15.175], [0.732, 6.16, 6.355], [6.57, 6.749, 6.074], [5.126, 7.965, 9.351], [3.713, 6.039, 6.247], [9.44, 8.628, 7.91], [3.912, 6.239, 7.851], [4.929, 2.52, 10.602], [4.106, 9.233, 9.499], [2.486, 6.428, 10.985], [8.556, 4.02, 8.672], [9.779, 0.637, 7.859], [4.548, 1.074, 12.811], [4.427, 4.27, 17.102], [2.232, 6.563, 5.854], [0.298, 2.182, 10.572], [5.34, 5.229, 9.762], [1.707, 3.835, 16.332], [8.386, 3.116, 9.994], [10.244, 7.952, 12.99], [7.074, 5.351, 5.424], [8.817, 5.601, 8.995], [10.139, 4.86, 14.563], [9.993, 3.36, 6.186], [0.491, 4.912, 10.187], [9.264, 9.077, 12.39], [3.708, 4.437, 5.899], [0.569, 10.189, 9.84], [3.584, 1.677, 6.507], [1.387, 4.632, 12.546], [7.146, 3.866, 6.092], [2.973, 4.01, 10.334], [2.707, 8.794, 10.179], [8.496, 9.902, 9.978], [1.678, 7.821, 10.904], [5.812, 2.971, 5.862], [0.773, -0.595, 20.995], [0.699, 5.733, 24.616], [7.703, 5.733, 24.608], [4.202, 9.614, 23.138], [5.952, 1.779, 24.238], [7.702, 9.616, 23.14], [5.952, 3.249, 22.846], [9.454, 5.778, 22.653], [9.451, 1.778, 24.245], [4.811, 6.861, 15.8], [4.179, 8.598, 19.263], [2.453, 7.43, 18.995], [0.711, 8.615, 19.334], [5.953, 5.777, 22.653], [9.453, 3.25, 22.854], [4.212, 3.467, 19.042], [0.958, 1.085, 16.382], [4.17, 4.648, 20.944], [2.66, 0.575, 17.227], [7.702, 4.364, 23.135], [7.698, 2.926, 24.666], [0.687, 4.616, 20.975], [0.702, 4.366, 23.141], [7.777, 3.39, 19.372], [2.43, 4.568, 19.072], [4.17, 7.185, 20.81], [0.681, 3.35, 19.334], [2.442, 0.83, 20.572], [0.737, 1.967, 20.832], [5.662, 6.268, 14.77], [2.449, 0.53, 22.656], [2.451, 8.502, 22.854], [9.468, 0.826, 20.548], [4.468, 8.118, 12.863], [7.711, 1.91, 20.842], [0.7, 9.616, 23.141], [5.954, 0.526, 22.655], [5.885, 6.027, 20.544], [2.448, 5.78, 22.657], [0.766, 8.786, 17.171], [4.202, 4.365, 23.137], [9.527, -0.585, 19.132], [4.204, 5.731, 24.611], [4.168, -0.609, 20.96], [9.451, 8.501, 22.849], [4.203, 2.924, 24.664], [9.298, 2.754, 15.983], [5.953, 8.498, 22.849], [5.914, 0.784, 20.54], [7.611, -0.649, 20.9], [7.788, 4.682, 20.997], [0.701, 0.484, 24.616], [3.807, 9.235, 17.087], [9.515, 5.994, 20.498], [2.452, 1.778, 24.241], [4.333, 1.688, 17.416], [7.7, 8.175, 24.666], [0.699, 8.176, 24.666], [3.632, 3.085, 14.249], [0.702, 7.16, 20.808], [2.47, 6.021, 20.53], [2.451, 7.029, 24.242], [4.202, 8.173, 24.665], [0.702, 2.926, 24.668], [5.875, 9.163, 14.93], [7.702, 0.484, 24.615], [2.42, -0.492, 19.006], [4.201, 0.482, 24.61], [2.452, 3.251, 22.852], [9.451, 0.529, 22.659], [5.952, 7.027, 24.238], [9.451, 7.028, 24.239], [6.356, 8.077, 13.304], [7.243, 3.235, 17.162], [0.624, 2.603, 15.135], [5.825, 7.422, 18.972], [3.796, 8.61, 15.116], [5.807, -0.464, 18.933], [7.748, 7.174, 20.647], [6.148, 2.13, 18.961], [5.827, 1.78, 14.937], [5.974, 4.596, 19.187], [10.144, 8.047, 14.608], [9.469, 2.171, 19.015], [4.157, 1.952, 20.522], [7.711, 8.585, 19.183], [3.463, 4.772, 15.507], [9.525, 4.64, 18.985], [8.123, 4.48, 15.761], [2.23, 2.024, 18.742], [9.474, 3.686, 12.3], [6.283, 1.341, 17.004], [9.803, 6.423, 12.516], [0.316, 7.081, 16.302], [9.605, 7.332, 18.842], [2.146, 6.825, 15.587]]}, "run_times": ["melt and quench of 2 cells with the learned potential PET-MAD, 64 runs (168 atoms): 2,073 to 5,626 s each on 4 vCPUs (AMD EPYC, Intel Xeon).", "r²SCAN relaxation, 128 runs (168 atoms): 518 to 2,267 s each on 16 vCPUs (AMD EPYC, Intel Xeon).", "HSE06 single point, 4 runs (168 atoms): 678 to 897 s each on 16 vCPUs (AMD EPYC)."]}